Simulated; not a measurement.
{"formula": "Ba4Mn3AmO12", "space_group": "R-3m", "property": "relaxed structure and formation energy", "method": {"name": "r²SCAN+U (U = 1.7 eV on Mn)", "program": "dft", "known_error": "On oxides and halides with a U in our tests, it missed measured formation enthalpies by 0.03 eV per atom and volumes by 1% on average."}, "notes": ["DFT took every step of the relaxation. No distortion of lower symmetry was looked for, except any that an order of spins or orbitals brings, so the crystal may be unstable against one.", "The values with spin–orbit coupling rest on a further run, with no atom moved and the spins started along c. All the others leave it out. With Pa to Cm we haven't tested the coupling's effect on the formation energy against measurement, and it can differ much between functionals and between programs.", "The hull is built from a list of measured and predicted phases of these elements, in the same method. Most of those were relaxed by a learned potential and then loosely by DFT, which in a few left the potential's cell as it was.", "The energies of the metals with a U, and of O₂, F₂ and Cl₂, each have a shift that is fitted to measured formation enthalpies.", "The density takes Am's mass number as 243.", "A label such as Ba1 counts that element's sites, in the structure's order.", "Our list of phases has no other structure of this formula, so none was compared.", "Nearly all the compounds of Am from which the hull is built are copies of like elements' compounds, so a missing competing phase is likelier than usual.", "A partly filled 5f shell has several states in r²SCAN, and a calculation can end in one that is up to 0.1 eV per atom above the lowest, with another gap and another ranking of the magnetic orders. In our tests against measurement, r²SCAN bound trivalent americium too weakly, by about 0.8 eV for each Am atom, and tetravalent by 0.4. So it can make americium divalent where it really isn't.", "The moments on americium are the spins alone, without the orbital moment. In trivalent americium, the usual kind, the orbital moment cancels the spin, so americium may really have no moment.", "Americium has no stable isotope, so this crystal is radioactive.", "Its gap is called direct or indirect in the zone of the magnetic cell, which is twice as large as the crystal's primitive cell and folds its bands. r²SCAN puts the filled 5f levels of americium too high and the empty ones too low, so the real gap may be much wider than r²SCAN's, as it was by 1.5 to 2 eV in our tests of three dioxides.", "With spin–orbit coupling a gap in r²SCAN+U is usually too narrow, so it needn't be nearer the real one than the gap without.", "r²SCAN+U can choose the wrong magnetic order, or give one to a crystal that really has none."], "caution": "Some of these results are doubtful; see the notes after them.", "values": {"formation_energy_eV_per_atom": -2.714, "energy_above_hull_meV_per_atom": 0, "band_gap_eV": 1.24, "gap_is_direct": true, "least_direct_gap_eV": 1.24, "density_g_per_cm3": 6.86, "volume_Å3_per_atom": 13.92, "magnetic_order": "antiferromagnetic", "kind_of_order_is_decided_in_this_method": true, "net_moment_μB_per_formula_unit": 0.0, "formation_energy_with_spin_orbit_eV_per_atom": -2.738, "band_gap_with_spin_orbit_eV": 1.07, "dimensions_of_bonding": 3, "is_polar": false, "nearest_neighbours_Å": {"Mn–O": 1.87, "Am–O": 2.18, "Ba–O": 2.83}, "neighbours": {"Ba1 and Ba2": "12 O at 2.83 to 3.14 Å", "Mn1 and Mn2": "6 O at 1.87 to 1.96 Å [MnO₆ octahedron, angles 81 to 96°]", "Am": "6 O at 2.18 Å [AmO₆ octahedron]", "O1": "2 Mn at 1.90 and 1.96 Å (81° apart) and 4 Ba (1 at 2.83 and 3 at 2.92 Å)", "O2": "1 Mn at 1.87 Å, 1 Am at 2.18 Å and 4 Ba (2 at 2.91, 1 at 3.05 and 1 at 3.14 Å)"}, "shortest_distances_of_other_pairs_Å": {"Mn–Mn": 2.5, "Ba–Mn": 3.45, "Ba–Am": 3.65, "Ba–Ba": 3.93}, "lowest_mixture_of_other_formulas": [{"formula": "Ba6Mn5O16", "space_group": "Cmce", "share_of_atoms": 0.81, "formation_energy_eV_per_atom": -2.586, "structure_is_from": "the Materials Project"}, {"formula": "BaAmO3", "space_group": "R-3c", "share_of_atoms": 0.1, "formation_energy_eV_per_atom": -3.169, "structure_is_by_analogy": true}, {"formula": "AmO2", "space_group": "Fm-3m", "share_of_atoms": 0.09, "formation_energy_eV_per_atom": -3.191}], "energy_above_that_mixture_meV_per_atom": -16}, "structure": {"cell": {"a": 5.805, "c": 28.605}, "sites": [["Ba", "6c", 0, 0, 0.2174], ["Ba", "6c", 0, 0, 0.3691], ["Mn", "3a", 0, 0, 0], ["Mn", "6c", 0, 0, 0.0873], ["Am", "3b", 0, 0, 0.5], ["O", "18h", 0.1462, 0.8538, 0.9578], ["O", "18h", 0.157, 0.843, 0.1225]], "relaxed_in": "r²SCAN+U (U = 1.7 eV on Mn)", "before_relaxation": {"source": "a guess, made by putting other elements into another crystal's structure, with its cell estimated from like compounds, by learned potentials and a fit to DFT's volumes", "space_group": "R-3m", "cell": {"a": 5.808, "c": 28.961}, "sites": [["Ba", "6c", 0, 0, 0.2179], ["Ba", "6c", 0, 0, 0.3696], ["Mn", "3a", 0, 0, 0], ["Mn", "6c", 0, 0, 0.0876], ["Am", "3b", 0, 0, 0.5], ["O", "18h", 0.1461, 0.8539, 0.9584], ["O", "18h", 0.1544, 0.8456, 0.1209]]}}, "notes_on_the_results": {"notes": ["Through its 12 O, Ba1 shares faces with 7 Ba, 4 Mn and 3 Am, and corners with 9 Ba and 3 Mn. Through its 12 O, Ba2 shares faces with 7 Ba, 6 Mn and 1 Am, and corners with 9 Ba and 3 Mn. Through its 6 O, Mn1 shares faces with 6 Ba and 2 Mn, and corners with 6 Ba. Through its 6 O, Mn2 shares faces with 7 Ba and 1 Mn, and corners with 3 Ba and 3 Am. Through its 6 O, Am shares faces with 8 Ba, and corners with 6 Mn.", "The formation energy is relative to bcc Ba, Mn's fitted energy, distorted double hcp Am (antiferromagnetic in r²SCAN, unlike the real metal) and O₂'s fitted energy.", "The relaxed crystal is itself among the listed phases, one built by analogy with a form of Ba₄CeMn₃O₁₂.", "In its magnetic order, a distortion strains the crystal by up to 0.3% and shifts atoms by up to 0.08 Å, which is averaged out in the structure that is given. Before that averaging, Am has 6 O (4 at 2.16 and 2 at 2.21 Å); Mn2 has 6 O at 1.87 to 1.97 Å.", "Occupations of the d shells' natural orbitals, out of 1 for each spin, with U = 1.7 eV on Mn: Mn1, majority 0.99 × 2, 0.98, 0.49 × 2 and minority 0.34 × 2, 0.15, 0.14 × 2; Mn2, majority 0.99 × 3, 0.52, 0.48 and minority 0.32 × 2, 0.14 × 2, 0.13.", "Its band edges weren't searched for again with spin–orbit coupling, so its gap with that may be too wide."]}, "run_times": {"relaxation_and_ground_state": ["r²SCAN+U single point, 17 runs (20 atoms, spin-polarised): from 52 s (64 k-points, light settings) to 5.7 min (32 k-points) on 4 vCPUs (Intel Xeon), summing to 27 min.", "r²SCAN+U single point, 14 runs (spin-polarised): from 35 s to 3.0 min (both of those: 40 atoms, 32 k-points, light settings) on 16 vCPUs (Intel Xeon), summing to 21 min.", "r²SCAN+U search for the lowest filling of the orbitals (20 atoms, 16 k-points, spin-polarised, light settings): 7.9 min on 4 vCPUs (Intel Xeon).", "r²SCAN+U relaxation, 4 runs (spin-polarised): from 69 s (20 atoms, 196 k-points, 2 steps) to 14 min (40 atoms, 32 k-points, 13 steps) on 16 vCPUs, summing to 29 min.", "r²SCAN+U single point with band energies, 3 runs (40 atoms, spin-polarised): from 63 s (12 k-points, bands at 12 k-points) to 5.0 min (80 k-points, bands at 56 k-points) on 16 vCPUs (Intel Xeon), summing to 8.4 min.", "r²SCAN+U+SOC single point with band energies (40 atoms, 12 k-points, bands at 12 k-points): 11 min on 16 vCPUs (Intel Xeon).", "Together these used 21 vCPU-hours."]}}